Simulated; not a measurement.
{"formula": "NaMnVO4", "space_group": "Cmcm", "property": "refractive index and optical absorption", "method": {"name": "r²SCAN+U by independent particles, moved to HSE06's gap, without excitons, local fields, phonons or spin–orbit coupling", "program": "dft", "known_error": "We have no test on magnets, and in our tests on 54 other crystals with direct gaps over 1.2 eV, it missed the refractive index measured below the gap by 3% on average."}, "notes": ["In a magnet one shift for all transitions is crude, and those within an ion's own shell, which colour many such crystals, are missing.", "The onsets share the error of HSE06's gap. In our tests on 44 magnetic insulators of 3d metals, HSE06 missed the measured gap, mostly an edge of absorption, by 0.7 eV on average, and was usually too wide.", "The remaining notes are on the crystal's structure and ground state.", "In our tests on oxides of divalent Mn or Ni, the gap in r²SCAN with a U was mostly too narrow, by up to 1.8 eV.", "r²SCAN+U can choose the wrong magnetic order, or give one to a crystal that really has none."], "structure": {"cell": {"a": 5.702, "b": 8.891, "c": 6.876}, "sites": [["Na", "4c", 0, 0.3164, 0.25], ["Mn", "4a", 0, 0, 0], ["V", "4c", 0, 0.6544, 0.25], ["O", "8f", 0, 0.2311, 0.5545], ["O", "8g", 0.2512, 0.0398, 0.25]], "relaxed_in": "r²SCAN+U (U = 1.7 eV on Mn and 1 eV on V)", "starting_structure": "a calculated one from the Open Quantum Materials Database"}, "values": {"refractive_index_at_long_wavelengths": 2.01, "electronic_permittivity": 4.05, "refractive_index_at_589_nm": 2.09, "refractive_index_at_589_nm_by_polarisation": {"along a": 2.06, "along b": 2.15, "along c": 2.05}, "birefringence_at_long_wavelengths": 0.087, "birefringence_at_589_nm": 0.108, "abbe_number": 18, "onset_of_direct_absorption_at_1_per_μm_eV": 3.82, "onset_above_band_gap_eV": 0.03, "onset_of_direct_absorption_at_10_per_μm_eV": 3.85, "direct_absorption_at_589_nm_per_μm": 0, "efficiency_of_an_ideal_solar_cell_0.5_μm_thick_by_direct_absorption_percent": 0.2}, "ground_state": {"method": "r²SCAN+U", "program": "dft", "energy_above_hull_meV_per_atom": 0, "magnetic_order": "antiferromagnetic"}, "notes_on_the_results": {"notes": ["Every transition is moved up by 1.04 eV, which makes the least direct gap 3.82 eV, as in HSE06. The band gap in HSE06 is 3.78 eV, and without phonons nothing is absorbed between the two.", "The transition across r²SCAN+U's least direct gap is forbidden or nearly so: its Kane energy 2|p|²/m is under 0.01 eV. The first transition at that point whose mean Kane energy is 1 eV or more lies 1.49 eV higher. But absorption is strong just above that gap, so the transition across the least direct gap doesn't describe the edge.", "The polarisations' onsets lie close together: their spread, from where one reaches 1 per μm to where all do, is 0.01 eV.", "Up to 11 eV, the mean ε₂, smoothed by 0.1 eV, has 5 peaks, of which the lowest in energy and the most prominent are 2.5 at 4.0 eV, 4.8 at 5.5 eV, 4.7 at 7.8 eV and 4.9 at 8.8 eV."]}, "run_times": {"this_property": ["HSE06 single point with band energies (28 atoms, 24 k-points, bands at 7 k-points, spin-polarised): 1.7 min on 16 vCPUs (Intel Xeon).", "r²SCAN+U single point with independent-particle optics (28 atoms, 120 k-points, 60-point k-mesh for the optics, 240 bands, k·p interpolation between the k-points, spin-polarised): 2.1 min on 16 vCPUs (Intel Xeon).", "r²SCAN+U single point with independent-particle optics (28 atoms, 120 k-points, 1 k-point for the optics, 83 empty bands, spin-polarised): 69 s on 16 vCPUs (Intel Xeon).", "Together these used 79 vCPU-minutes."]}}